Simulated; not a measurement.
{"formula": "CuV2(P2O7)2", "space_group": "P2_1/c", "property": "Bader charges", "method": {"name": "r²SCAN+U (U = 1 eV on V), with Bader's analysis of the density", "program": "our DFT code", "known_error": "In our tests on over 100 crystals, our DFT code's and VASP's mean charges of an element differed by 0.01 e in the median, and by about 0.3 e at most, in perchlorates, where our DFT code's match a calculation with all the electrons."}, "notes": ["Sites are numbered by element in the order of the structure's list, and are given only where an element's atoms differ by 0.05 e or more.", "A Bader charge is not an oxidation state: in a salt it's usually smaller, and in an alloy it also counts how the atoms share the space.", "Our own script averages the atoms' charges, and gives any maximum of the density on a bond between two like atoms of a non-metal or metalloid to those atoms.", "The remaining notes are on the crystal's structure and ground state.", "r²SCAN+U can choose the wrong magnetic order, or give one to a crystal that really has none."], "caution": "The crystal's structure or ground state is in some doubt; see the notes after the results.", "structure": {"cell": {"a": 6.604, "b": 5.197, "c": 16.88, "beta": 111.15}, "sites": [["Cu", "2a", 0, 0, 0], ["V", "4e", 0.21, 0.2491, 0.8836], ["P", "4e", 0.1164, 0.2523, 0.6697], ["P", "4e", 0.4532, 0.232, 0.5964], ["O", "4e", 0.0132, 0.5309, 0.8828], ["O", "4e", 0.0359, -0.0067, 0.1185], ["O", "4e", 0.1251, 0.2198, 0.258], ["O", "4e", 0.2584, 0.2023, 0.0145], ["O", "4e", 0.3595, 0.2261, 0.6717], ["O", "4e", 0.375, 0.5643, 0.3817], ["O", "4e", 0.465, 0.035, 0.4092]], "relaxed_in": "r²SCAN+U (U = 1 eV on V)", "starting_structure": "a guess, made by putting other elements into another crystal's structure, and relaxing or resizing it with learned potentials"}, "values": {"mean_charges_e": {"Cu": 1.25, "V": 2.1, "P": 3.9, "O": -1.5}, "charges_of_unlike_sites_e": {"O1": -1.49, "O2": -1.45, "O3": -1.52, "O4": -1.48, "O5": -1.6, "O6": -1.51, "O7": -1.49}, "mean_basin_volumes_Å3": {"Cu": 13.4, "V": 7.9, "P": 2.8, "O": 15.8}}, "ground_state": {"method": "r²SCAN+U", "program": "our DFT code", "energy_above_hull_meV_per_atom": 0, "magnetic_order": "ferrimagnetic"}, "notes_on_the_results": {"notes": ["The basins leave out 3% of the cell, where the density is under 0.001 electrons per bohr³.", "The remaining notes are on the crystal's structure and ground state.", "The crystal has moments on Cu, which has no U, and in our tests on such compounds the gap in r²SCAN+U was typically a third of HSE06's."]}, "run_times": {"this_property": ["Our DFT code, r²SCAN+U single point with Bader charges (42 atoms, 80 k-points, spin-polarised): 68 s on 16 vCPUs (AMD EPYC)."]}}